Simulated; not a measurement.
{"formula": "AgPbBiCl6", "space_group": "P-31c", "property": "Bader charges", "method": {"name": "r²SCAN+rVV10, with Bader's analysis of the density", "program": "our DFT code", "known_error": "In our tests on over 100 crystals, our DFT code's and VASP's mean charges of an element differed by 0.01 e in the median, and by about 0.3 e at most, in perchlorates, where our DFT code's match a calculation with all the electrons."}, "notes": ["A Bader charge is not an oxidation state: in a salt it's usually smaller, and in an alloy it also counts how the atoms share the space.", "Our own script averages the atoms' charges, and gives any maximum of the density on a bond between two like atoms of a non-metal or metalloid to those atoms.", "The values leave out spin–orbit coupling.", "The remaining notes are on the crystal's structure and ground state.", "r²SCAN+rVV10 puts Cu's and Ag's filled d levels too high, so such a compound's gap is typically 1 to 2 eV too narrow, and can close.", "With spin–orbit coupling a gap in r²SCAN+rVV10 is usually too narrow, so it needn't be nearer the real one than the gap without."], "values": {"mean_charges_e": {"Ag": 0.63, "Pb": 1.37, "Bi": 1.77, "Cl": -0.63}, "mean_basin_volumes_Å3": {"Ag": 19.1, "Pb": 24.5, "Bi": 20.2, "Cl": 31.9}}, "structure": {"cell": {"a": 6.9, "c": 12.506}, "sites": [["Ag", "2c", "1/3", "2/3", 0.25], ["Pb", "2b", 0, 0, 0], ["Bi", "2d", "2/3", "1/3", 0.25], ["Cl", "12i", 0.0011, 0.3504, 0.6268]], "relaxed_in": "r²SCAN+rVV10", "starting_structure": "a calculated one from the Alexandria database"}, "ground_state": {"method": "r²SCAN+rVV10", "program": "our DFT code", "energy_above_hull_meV_per_atom": 32, "magnetic_order": "none"}, "run_times": {"this_property": ["Our DFT code, r²SCAN+rVV10 single point with Bader charges (18 atoms, 75 k-points): 39 s on 4 vCPUs (Intel Xeon)."]}}